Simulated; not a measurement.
{"formula": "ZnInCrS4", "space_group": "Imma", "property": "refractive index and optical absorption", "method": {"name": "r²SCAN by independent particles, moved to HSE06's gap, without excitons, local fields, phonons or spin–orbit coupling", "program": "dft", "known_error": "We have no test on magnets, and in our tests on 54 other crystals with direct gaps over 1.2 eV, it missed the refractive index measured below the gap by 3% on average."}, "notes": ["In a magnet one shift for all transitions is crude, and those within an ion's own shell, which colour many such crystals, are missing.", "Spin–orbit coupling, which is left out, may change the gap and this spectrum.", "HSE06 can open a false gap in a magnetic chalcogenide, pnictide or intermetallic compound of V, Cr, Fe, Co or Ni that is really a metal, or make a real gap far too wide: in one of our tests three times the measured one.", "The onsets share the error of HSE06's gap. In our tests on 44 magnetic insulators of 3d metals, HSE06 missed the measured gap, mostly an edge of absorption, by 0.7 eV on average, and was usually too wide.", "The remaining notes are on the crystal's structure and ground state.", "r²SCAN can choose the wrong magnetic order, or give one to a crystal that really has none."], "caution": "The crystal's structure or ground state is in some doubt; see the notes after the results.", "structure": {"cell": {"a": 7.253, "b": 7.317, "c": 10.391}, "sites": [["Zn", "4e", 0, 0.25, 0.6232], ["In", "4a", 0, 0, 0], ["Cr", "4c", 0.25, 0.25, 0.25], ["S", "8h", 0, 0.0231, 0.2511], ["S", "8i", 0.2478, 0.25, 0.0164]], "relaxed_in": "r²SCAN", "starting_structure": "a calculated one from the Alexandria database"}, "values": {"refractive_index_at_long_wavelengths": 2.61, "electronic_permittivity": 6.81, "refractive_index_at_589_nm": 2.81, "refractive_index_at_589_nm_by_polarisation": {"along a": 2.82, "along b": 2.79, "along c": 2.81}, "birefringence_at_long_wavelengths": 0.035, "birefringence_at_589_nm": 0.038, "abbe_number": null, "onset_of_direct_absorption_at_1_per_μm_eV": 2.83, "onset_above_band_gap_eV": 0.47, "onset_of_direct_absorption_at_10_per_μm_eV": 3.15, "direct_absorption_at_589_nm_per_μm": 0, "efficiency_of_an_ideal_solar_cell_0.5_μm_thick_by_direct_absorption_percent": 5.8}, "ground_state": {"method": "r²SCAN", "program": "dft", "energy_above_hull_meV_per_atom": 28, "magnetic_order": "antiferromagnetic"}, "notes_on_the_results": {"notes": ["Every transition is moved up by 0.83 eV, which makes the least direct gap 2.59 eV, as in HSE06. The band gap in HSE06 is 2.36 eV, and without phonons nothing is absorbed between the two.", "The transition across r²SCAN's least direct gap is forbidden or nearly so: its Kane energy 2|p|²/m is under 0.01 eV. The first transition at that point whose mean Kane energy is 1 eV or more lies 0.69 eV higher.", "The polarisations' onsets lie close together: their spread, from where one reaches 1 per μm to where all do, is 0.04 eV.", "Up to 10 eV, the mean ε₂, smoothed, has peaks of 8.7 at 5.1 eV and 7.9 at 6.1 eV.", "The mean index rises by 0.1979 from 656 to 486 nm, for an Abbe number of 9.1, which doesn't count, since the crystal absorbs at or near those wavelengths.", "Sunlight (AM1.5G) offers 8.0 mA/cm² above the band gap of 2.36 eV, of which a film 500 nm thick on a mirror, with no reflection at its front, absorbs 3.1 by direct transitions. With only the radiative loss of a perfect absorber with that gap, a film's efficiency would be 5.8%.", "The remaining notes are on the crystal's structure and ground state.", "Without a U, the gap in r²SCAN of a compound with moments on an open d shell can be several times too narrow."]}, "run_times": {"this_property": ["HSE06 single point with band energies, 2 runs (28 atoms, 18 k-points, spin-polarised): 66 s (bands at 1 k-point) and 92 s (bands at 8 k-points) on 16 vCPUs (AMD EPYC).", "r²SCAN single point with independent-particle optics, 2 runs (28 atoms, 72 k-points, spin-polarised): 33 s (1 k-point for the optics, 65 empty bands) and 18 min (127 empty bands) on 16 vCPUs (AMD EPYC).", "Together these used 5.8 vCPU-hours."]}}